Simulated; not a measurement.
{"material": "Au on InGaAs₂(110)", "family": "semiconductors under one contact", "design": {"semiconductor": "InGaAs2", "face": "(110)", "contact": "Au"}, "name": "Au on InGaAs₂(110)", "semiconductor": "InGaAs2", "semiconductor_face": "(110)", "contact": "Au", "contact_structure": "fcc", "contact_space_group": "Fm-3m", "spin": "none, so any magnetic order is left out", "terminating_element": null, "segregated_element": null, "method": "Periodic cells of alternating semiconductor and contact, each with two interfaces and its own orientation of the contact, which takes the strain. The learned potential PET-MAD chose each cell's endings and arrangement. Our DFT code then relaxed all but the semiconductor's middle in r²SCAN (PAW, 480 eV). A barrier joins r²SCAN's Fermi level to the bulk's HSE06 band edges through the electrostatic potential in that middle, with spin–orbit coupling in the valence edge. It and the interface energy are means of the cell's two interfaces. The interface energy is against the bulk semiconductor and the strained contact, whose strain energy is the learned potential's, at the chemical potentials given, which are in the middle of any range that is left free, and against the pure element for any added atoms. That with no reservoir has each cell at the potentials that favour it least, of those that the two crystals allow with the difference between the two mixed elements held as given. A relaxation has settled once its forces are under 0.12 eV/Å and the next step promises under 0.03 eV, or once they are under 0.35 eV/Å and two steps have gained under 0.03 eV.", "check_against_measurements": {"summary": "The calculated electron barriers were compared with 84 published values, for cleanly laid metals and a few silicides on 16 semiconductors, and their difference between two semiconductors under one contact was 0.42 eV off (root mean square), or 0.38 eV without two partly finished cases. Diamond, SiC, GaN and ZnO were then set aside, as their barriers had been 0.6 to 1.2 eV off in separate checks of changing the contact, and on the other eleven it was 0.30 eV off, against 0.58 eV for predicting none, with barriers that were 0.16 eV too low on average, and nearly 0.4 eV on ZnS, ZnTe and CdTe. The difference between two contacts on one III–V crystal was worse than predicting none, and so was that between two nitrides or other such compounds on Si or Ge. On Ge, counting a later comparison, six of the seven contacts that were calculated under 0.35 eV measure 0.49 to 0.60. The ordered alloys, InAs, GaSb, AlSb, AlP, BP, BAs, BeTe, CdSe, the polar faces of CdS, compound contacts on any of these but Si and Ge, hole barriers, interface energies and the effect of changing the face are unchecked.", "properties": {"electron barrier": {"bar": "missed, with an error in a change of 0.42 eV, against a bar of 0.40 and 1.50 for predicting no change, once two partly finished cases are counted", "least_change_taken_as_resolved": "0.45 eV"}}, "failed": {"a barrier's change between two contacts on one III–V crystal": "an error in a change of 0.22 eV, against a bar of 0.40 and 0.17 for predicting no change", "a barrier's change between two nitrides or other such compounds on Si or Ge": "an error in a change of 0.36 eV, against a bar of 0.40 and 0.26 for predicting no change"}}, "notes": ["arsenic's chemical potential is against its layers as r²SCAN relaxed them, which lie much further apart than in grey arsenic", "every interface is clean and at 0 K; the search lets the outer 3 to 4 Å of each crystal mix, which for a reactive metal can take up most or all of the contact, as that may be only 11 Å thick", "the search is short and can miss the lowest arrangement, and the barriers have no image lowering or band bending", "the k-mesh is shifted to leave out the zone's centre, so states at a band's very edge aren't sampled; a negative barrier means that the Fermi level lies in the band, and its size is rough", "VASP supplied the band edges' small steps from the k-mesh to the true extrema, and the spin–orbit shift", "the two mixed elements' chemical potentials differ as the energies of formation of InAs and GaAs do, or as nearly as the contact allows", "InGaAs₂ is an ordered crystal, which stands for the alloy with equal parts"], "caution": "Some of these results are doubtful; see the notes after them.", "electron_barrier_eV": 0.17, "hole_barrier_eV": 0.34, "hse06_band_gap_eV": 0.52, "interface_energy_J_per_m2": 0.53, "interface_energy_with_no_reservoir_J_per_m2": 0.66, "values_are": "means over the cells", "cells_without_a_result": 0, "barrier_standard_error_eV": 0.07, "barrier_standard_error_is": "from the 0.14 eV by which such a contact's cells usually scatter", "chemical_potentials_against_the_elements_eV": {"In": -0.36, "Ga": -0.49, "As": -0.36, "Au": 0.0}, "cells": [{"contact_face": "(110)", "contact_strains_percent": [1.5, 0.7], "area_angstrom2": 49.2, "formula": "As22Au34Ga12In15", "electron_barrier_eV": 0.18, "hole_barrier_eV": 0.34, "interface_energy_J_per_m2": 0.51, "k_mesh": [4, 4, 1], "largest_force_eV_per_angstrom": 0.035, "relaxation_settled": true, "thickest_mixed_layer_angstrom": 0.9, "contact_atoms": 34, "contact_atoms_over_3.6_angstrom_from_the_semiconductors": 19, "structure_from_the_learned_potential": {"lattice_angstrom": [[4.154, 5.92, 0.0], [-4.154, 5.92, 0.0], [-2.068, 2.844, 38.174]], "species": ["Au", "Au", "Au", "Au", "Au", "Au", "Au", "Au", "Au", "Au", "Au", "Au", "In", "In", "Ga", "Ga", "As", "As", "As", "As", "In", "In", "Ga", "Ga", "As", "As", "As", "In", "As", "In", "Ga", "As", "Ga", "As", "As", "In", "As", "In", "Ga", "As", "Ga", "As", "As", "In", "As", "In", "Ga", "As", "Ga", "As", "As", "As", "In", "In", "Ga", "Ga", "As", "As", "Au", "Au", "In", "In", "In", "Au", "Au", "Au", "Au", "Au", "Au", "Au", "Au", "Au", "Au", "Au", "Au", "Au", "Au", "Au", "Au", "Au", "Au", "Au", "Au"], "cartesian_positions_angstrom": [[-0.0, 1.606, -17.426], [0.001, 7.526, -17.434], [0.003, 10.552, -17.245], [0.003, 4.63, -17.242], [-2.071, 9.05, -15.99], [2.076, 9.053, -15.989], [-2.076, 5.997, -15.707], [2.087, 5.995, -15.706], [0.005, 1.69, -14.613], [0.006, 7.59, -14.62], [0.008, 4.852, -13.874], [0.011, 10.79, -13.872], [-2.06, 9.08, -13.251], [2.076, 9.078, -13.249], [0.004, 5.898, -11.55], [0.004, 11.825, -11.544], [-2.069, 7.28, -11.363], [2.081, 7.279, -11.361], [0.004, 10.498, -9.399], [0.004, 4.576, -9.4], [-2.073, 8.904, -9.296], [2.08, 8.904, -9.295], [0.002, 11.832, -7.285], [0.002, 5.911, -7.286], [-2.074, 7.273, -7.258], [2.08, 7.273, -7.257], [0.0, 10.478, -5.193], [-2.077, 8.88, -5.193], [0.0, 4.557, -5.193], [-2.077, 2.96, -5.193], [-4.154, 5.92, -3.116], [-2.077, 7.283, -3.116], [0.0, 5.92, -3.116], [2.077, 7.283, -3.116], [0.0, 10.478, -1.038], [-2.077, 8.88, -1.038], [0.0, 4.557, -1.038], [-2.077, 2.96, -1.038], [-4.154, 5.92, 1.038], [-2.077, 7.283, 1.038], [0.0, 5.92, 1.038], [2.077, 7.283, 1.038], [0.0, 10.478, 3.116], [-2.077, 8.88, 3.116], [0.0, 4.557, 3.116], [-2.077, 2.96, 3.116], [-4.154, 5.92, 5.193], [-2.077, 7.283, 5.193], [0.0, 5.92, 5.193], [2.077, 7.283, 5.193], [0.033, 4.515, 7.209], [-0.038, 10.436, 7.21], [2.074, 8.912, 7.281], [-2.08, 8.79, 7.368], [0.092, 5.88, 9.214], [-0.097, 11.803, 9.214], [2.074, 7.379, 9.44], [-2.078, 7.126, 9.472], [0.64, 4.478, 11.206], [-0.635, 10.402, 11.213], [-2.074, 4.451, 11.818], [-2.07, 8.03, 12.026], [2.088, 6.978, 12.162], [0.135, 8.89, 13.49], [-0.113, 2.977, 13.494], [-3.967, 6.028, 13.524], [-0.16, 6.022, 13.527], [2.089, 4.506, 14.901], [-2.069, 4.475, 15.0], [-2.066, 7.522, 15.042], [2.087, 7.408, 15.062], [0.005, 8.935, 16.454], [0.007, 11.878, 16.454], [0.013, 3.015, 16.454], [0.012, 5.957, 16.455], [2.086, 4.475, 17.885], [2.086, 7.446, 17.95], [-2.069, 4.475, 17.904], [-2.068, 7.449, 17.939], [0.008, 5.975, 19.354], [0.007, 8.898, 19.404], [0.01, 11.895, 19.354], [0.012, 2.978, 19.403]]}, "structure_relaxed_in_r2scan": {"lattice_angstrom": [[4.154, 5.92, 0.0], [-4.154, 5.92, 0.0], [-2.071, 2.839, 38.084]], "species": ["Au", "Au", "Au", "Au", "Au", "Au", "Au", "Au", "Au", "Au", "Au", "Au", "In", "In", "Ga", "Ga", "As", "As", "As", "As", "In", "In", "Ga", "Ga", "As", "As", "As", "In", "As", "In", "Ga", "As", "Ga", "As", "As", "In", "As", "In", "Ga", "As", "Ga", "As", "As", "In", "As", "In", "Ga", "As", "Ga", "As", "As", "As", "In", "In", "Ga", "Ga", "As", "As", "Au", "Au", "In", "In", "In", "Au", "Au", "Au", "Au", "Au", "Au", "Au", "Au", "Au", "Au", "Au", "Au", "Au", "Au", "Au", "Au", "Au", "Au", "Au", "Au"], "cartesian_positions_angstrom": [[0.001, 1.631, -17.425], [0.001, 7.554, -17.426], [0.002, 10.563, -17.202], [0.002, 4.658, -17.195], [-2.075, 9.048, -16.02], [2.078, 9.048, -16.02], [-2.084, 5.988, -15.715], [2.087, 5.988, -15.715], [0.002, 1.694, -14.644], [0.002, 7.583, -14.642], [0.001, 4.841, -13.874], [0.001, 10.8, -13.864], [-2.052, 9.025, -13.276], [2.057, 9.026, -13.276], [0.0, 5.888, -11.579], [0.0, 11.812, -11.552], [-2.078, 7.271, -11.349], [2.079, 7.271, -11.35], [0.001, 10.498, -9.379], [0.001, 4.585, -9.386], [-2.08, 8.901, -9.288], [2.082, 8.901, -9.288], [0.001, 11.832, -7.286], [0.001, 5.911, -7.288], [-2.076, 7.273, -7.249], [2.078, 7.273, -7.249], [0.0, 10.478, -5.193], [-2.077, 8.88, -5.193], [0.0, 4.557, -5.193], [-2.077, 2.96, -5.193], [-4.154, 5.92, -3.116], [-2.077, 7.283, -3.116], [0.0, 5.92, -3.116], [2.077, 7.283, -3.116], [0.0, 10.478, -1.038], [-2.077, 8.88, -1.038], [0.0, 4.557, -1.038], [-2.077, 2.96, -1.038], [-4.154, 5.92, 1.038], [-2.077, 7.283, 1.038], [0.0, 5.92, 1.038], [2.077, 7.283, 1.038], [0.0, 10.478, 3.116], [-2.077, 8.88, 3.116], [0.0, 4.557, 3.116], [-2.077, 2.96, 3.116], [-4.154, 5.92, 5.193], [-2.077, 7.283, 5.193], [0.0, 5.92, 5.193], [2.077, 7.283, 5.193], [0.038, 4.518, 7.198], [-0.039, 10.438, 7.198], [2.076, 8.917, 7.285], [-2.078, 8.792, 7.374], [0.094, 5.868, 9.233], [-0.096, 11.786, 9.234], [2.077, 7.382, 9.436], [-2.078, 7.12, 9.458], [0.635, 4.453, 11.217], [-0.626, 10.373, 11.222], [-2.071, 4.47, 11.876], [-2.069, 7.965, 12.024], [2.087, 7.006, 12.146], [0.128, 8.878, 13.529], [-0.106, 2.964, 13.533], [-3.978, 6.025, 13.545], [-0.149, 6.016, 13.55], [2.09, 4.509, 14.837], [-2.069, 4.472, 14.965], [-2.065, 7.529, 15.053], [2.088, 7.376, 15.069], [0.011, 8.94, 16.447], [0.017, 11.868, 16.435], [0.01, 3.02, 16.447], [0.003, 5.947, 16.436], [2.087, 4.473, 17.837], [2.087, 7.45, 17.917], [-2.068, 4.467, 17.863], [-2.067, 7.458, 17.906], [0.008, 5.978, 19.285], [0.006, 8.904, 19.37], [0.01, 11.898, 19.285], [0.011, 2.985, 19.37]]}}, {"contact_face": "(110)", "contact_strains_percent": [1.5, 0.7], "area_angstrom2": 73.8, "formula": "As38Au51Ga19In22", "electron_barrier_eV": 0.15, "hole_barrier_eV": 0.37, "interface_energy_J_per_m2": 0.52, "k_mesh": [4, 4, 1], "largest_force_eV_per_angstrom": 0.05, "relaxation_settled": true, "thickest_mixed_layer_angstrom": 1.0, "contact_atoms": 51, "contact_atoms_over_3.6_angstrom_from_the_semiconductors": 29, "structure_from_the_learned_potential": {"lattice_angstrom": [[4.154, 5.92, 0.0], [-8.308, 5.92, 0.0], [-0.283, -3.335, 40.112]], "species": ["Au", "Au", "Au", "Au", "Au", "Au", "Au", "Au", "Au", "Au", "In", "Au", "Au", "Au", "Au", "Au", "In", "As", "In", "In", "As", "As", "As", "Ga", "Ga", "As", "As", "Ga", "As", "As", "In", "As", "In", "In", "Ga", "Ga", "Ga", "As", "As", "As", "As", "In", "As", "In", "As", "In", "Ga", "As", "Ga", "As", "Ga", "As", "As", "In", "As", "In", "As", "In", "Ga", "As", "Ga", "As", "Ga", "As", "As", "In", "As", "In", "As", "In", "Ga", "As", "Ga", "As", "Ga", "As", "As", "As", "As", "In", "In", "In", "Ga", "Ga", "Ga", "As", "As", "As", "As", "In", "As", "In", "Au", "In", "Ga", "Au", "Au", "Au", "Au", "Au", "Au", "Au", "Au", "Au", "Au", "Au", "Au", "Au", "Au", "Au", "Au", "Au", "Au", "Au", "Au", "Au", "Au", "Au", "Au", "Au", "Au", "Au", "Au", "Au", "Au", "Au", "Au", "Au", "Au", "Au"], "cartesian_positions_angstrom": [[-6.616, 8.074, -18.245], [-3.872, 9.142, -18.118], [0.238, 6.107, -18.046], [-1.052, 1.089, -18.049], [-5.289, 4.201, -17.903], [-2.512, 5.074, -17.883], [2.206, 4.466, -16.737], [-1.878, 7.6, -16.612], [-0.473, 3.494, -16.569], [-3.153, 2.59, -16.464], [-4.196, 5.606, -15.717], [-2.726, 10.54, -15.666], [-6.939, 7.398, -15.619], [-4.345, 8.278, -15.449], [0.018, 6.123, -15.227], [2.843, 6.767, -15.22], [-1.753, 8.232, -13.95], [-4.33, 10.965, -13.75], [-2.058, 2.905, -13.566], [-6.169, 8.993, -13.479], [-4.232, 4.355, -13.39], [-0.021, 4.547, -13.344], [-2.115, 7.217, -11.52], [-4.114, 11.932, -11.418], [-4.168, 5.828, -11.391], [-6.159, 7.313, -11.455], [2.057, 7.275, -11.424], [-0.016, 5.894, -11.291], [-4.134, 10.502, -9.388], [-4.161, 4.528, -9.309], [-2.092, 8.868, -9.44], [0.002, 4.537, -9.261], [-6.205, 8.899, -9.353], [-2.077, 2.95, -9.346], [-4.141, 11.841, -7.277], [-4.154, 5.923, -7.259], [-0.006, 5.938, -7.238], [-2.085, 7.302, -7.308], [-6.221, 7.293, -7.277], [2.083, 7.277, -7.266], [-4.154, 4.557, -5.193], [-2.077, 8.88, -5.193], [-4.154, 10.478, -5.193], [-6.231, 8.88, -5.193], [0.0, 4.557, -5.193], [-2.077, 2.96, -5.193], [-4.154, 5.92, -3.116], [-2.077, 7.283, -3.116], [-8.308, 5.92, -3.116], [-6.231, 7.283, -3.116], [0.0, 5.92, -3.116], [2.077, 7.283, -3.116], [-4.154, 4.557, -1.038], [-2.077, 8.88, -1.038], [-4.154, 10.478, -1.038], [-6.231, 8.88, -1.038], [0.0, 4.557, -1.038], [-2.077, 2.96, -1.038], [-4.154, 5.92, 1.038], [-2.077, 7.283, 1.038], [-8.308, 5.92, 1.038], [-6.231, 7.283, 1.038], [0.0, 5.92, 1.038], [2.077, 7.283, 1.038], [-4.154, 4.557, 3.116], [-2.077, 8.88, 3.116], [-4.154, 10.478, 3.116], [-6.231, 8.88, 3.116], [0.0, 4.557, 3.116], [-2.077, 2.96, 3.116], [-4.154, 5.92, 5.193], [-2.077, 7.283, 5.193], [-8.308, 5.92, 5.193], [-6.231, 7.283, 5.193], [0.0, 5.92, 5.193], [2.077, 7.283, 5.193], [-4.137, 4.547, 7.214], [-4.173, 10.407, 7.215], [0.009, 4.6, 7.313], [-2.039, 2.978, 7.247], [-2.059, 8.874, 7.285], [-6.281, 8.843, 7.343], [-4.175, 5.924, 9.232], [-4.177, 11.73, 9.267], [-0.031, 5.936, 9.42], [2.115, 7.252, 9.293], [-2.114, 7.326, 9.4], [-6.288, 7.197, 9.456], [-4.008, 4.576, 11.257], [-1.825, 3.083, 11.214], [-4.382, 10.236, 11.325], [-1.786, 8.708, 11.649], [0.098, 4.956, 11.714], [-6.045, 8.046, 11.977], [2.397, 5.676, 12.664], [-4.192, 6.063, 13.216], [-2.857, 10.702, 13.325], [-0.107, 2.65, 13.338], [1.232, 7.771, 13.457], [-1.424, 6.753, 13.467], [0.7, 5.13, 14.692], [-6.219, 7.336, 14.692], [-2.108, 4.287, 14.772], [-0.713, 9.303, 14.761], [-3.478, 8.275, 14.776], [3.487, 6.228, 14.902], [-5.523, 9.717, 16.202], [-4.134, 5.798, 16.183], [-2.726, 10.706, 16.198], [0.011, 2.808, 16.269], [1.365, 7.739, 16.312], [-1.358, 6.696, 16.317], [0.717, 5.259, 17.699], [-3.441, 8.232, 17.687], [-2.07, 4.27, 17.749], [3.47, 6.268, 17.752], [-6.203, 7.262, 17.63], [-0.676, 9.208, 17.696], [0.005, 2.817, 19.18], [-4.132, 5.762, 19.12], [1.372, 7.726, 19.225], [-5.52, 9.726, 19.168], [-2.733, 10.702, 19.066], [-1.372, 6.743, 19.221], [3.419, 6.253, 20.624], [-0.654, 9.183, 20.68], [0.663, 5.265, 20.668], [-6.211, 7.27, 20.52], [-3.412, 8.232, 20.628], [-2.092, 4.268, 20.667]]}, "structure_relaxed_in_r2scan": {"lattice_angstrom": [[4.154, 5.92, 0.0], [-8.308, 5.92, 0.0], [-0.273, -3.302, 40.035]], "species": ["Au", "Au", "Au", "Au", "Au", "Au", "Au", "Au", "Au", "Au", "In", "Au", "Au", "Au", "Au", "Au", "In", "As", "In", "In", "As", "As", "As", "Ga", "Ga", "As", "As", "Ga", "As", "As", "In", "As", "In", "In", "Ga", "Ga", "Ga", "As", "As", "As", "As", "In", "As", "In", "As", "In", "Ga", "As", "Ga", "As", "Ga", "As", "As", "In", "As", "In", "As", "In", "Ga", "As", "Ga", "As", "Ga", "As", "As", "In", "As", "In", "As", "In", "Ga", "As", "Ga", "As", "Ga", "As", "As", "As", "As", "In", "In", "In", "Ga", "Ga", "Ga", "As", "As", "As", "As", "In", "As", "In", "Au", "In", "Ga", "Au", "Au", "Au", "Au", "Au", "Au", "Au", "Au", "Au", "Au", "Au", "Au", "Au", "Au", "Au", "Au", "Au", "Au", "Au", "Au", "Au", "Au", "Au", "Au", "Au", "Au", "Au", "Au", "Au", "Au", "Au", "Au", "Au", "Au", "Au"], "cartesian_positions_angstrom": [[-6.64, 8.078, -18.25], [-3.889, 9.139, -18.113], [0.226, 6.104, -18.03], [-1.071, 1.071, -18.051], [-5.29, 4.179, -17.91], [-2.52, 5.034, -17.882], [2.15, 4.422, -16.688], [-1.876, 7.557, -16.63], [-0.515, 3.444, -16.503], [-3.171, 2.561, -16.442], [-4.184, 5.602, -15.741], [-2.746, 10.593, -15.727], [-6.869, 7.434, -15.605], [-4.268, 8.268, -15.39], [0.007, 6.13, -15.193], [2.886, 6.739, -15.236], [-1.746, 8.242, -13.964], [-4.304, 10.962, -13.752], [-2.069, 2.92, -13.628], [-6.162, 9.016, -13.476], [-4.24, 4.378, -13.386], [-0.027, 4.545, -13.312], [-2.1, 7.235, -11.51], [-4.102, 11.941, -11.432], [-4.154, 5.844, -11.389], [-6.152, 7.323, -11.438], [2.064, 7.289, -11.449], [-0.005, 5.909, -11.293], [-4.13, 10.514, -9.388], [-4.156, 4.536, -9.308], [-2.089, 8.872, -9.436], [0.004, 4.542, -9.262], [-6.201, 8.905, -9.35], [-2.074, 2.947, -9.365], [-4.142, 11.843, -7.277], [-4.148, 5.92, -7.257], [-0.003, 5.935, -7.237], [-2.081, 7.304, -7.307], [-6.217, 7.294, -7.278], [2.084, 7.283, -7.272], [-4.154, 4.557, -5.193], [-2.077, 8.88, -5.193], [-4.154, 10.478, -5.193], [-6.231, 8.88, -5.193], [0.0, 4.557, -5.193], [-2.077, 2.96, -5.193], [-4.154, 5.92, -3.116], [-2.077, 7.283, -3.116], [-8.308, 5.92, -3.116], [-6.231, 7.283, -3.116], [0.0, 5.92, -3.116], [2.077, 7.283, -3.116], [-4.154, 4.557, -1.038], [-2.077, 8.88, -1.038], [-4.154, 10.478, -1.038], [-6.231, 8.88, -1.038], [0.0, 4.557, -1.038], [-2.077, 2.96, -1.038], [-4.154, 5.92, 1.038], [-2.077, 7.283, 1.038], [-8.308, 5.92, 1.038], [-6.231, 7.283, 1.038], [0.0, 5.92, 1.038], [2.077, 7.283, 1.038], [-4.154, 4.557, 3.116], [-2.077, 8.88, 3.116], [-4.154, 10.478, 3.116], [-6.231, 8.88, 3.116], [0.0, 4.557, 3.116], [-2.077, 2.96, 3.116], [-4.154, 5.92, 5.193], [-2.077, 7.283, 5.193], [-8.308, 5.92, 5.193], [-6.231, 7.283, 5.193], [0.0, 5.92, 5.193], [2.077, 7.283, 5.193], [-4.134, 4.547, 7.216], [-4.169, 10.422, 7.223], [0.01, 4.599, 7.298], [-2.036, 2.968, 7.257], [-2.06, 8.874, 7.287], [-6.276, 8.844, 7.343], [-4.177, 5.938, 9.234], [-4.171, 11.749, 9.289], [-0.04, 5.904, 9.447], [2.1, 7.248, 9.307], [-2.111, 7.328, 9.395], [-6.279, 7.222, 9.455], [-4.019, 4.585, 11.245], [-1.832, 3.081, 11.246], [-4.35, 10.284, 11.358], [-1.758, 8.685, 11.679], [0.114, 4.896, 11.716], [-6.018, 8.102, 11.994], [2.374, 5.663, 12.688], [-4.193, 6.074, 13.207], [-2.829, 10.679, 13.385], [-0.096, 2.591, 13.363], [1.253, 7.785, 13.503], [-1.386, 6.723, 13.483], [0.698, 5.106, 14.706], [-6.21, 7.325, 14.697], [-2.102, 4.285, 14.785], [-0.713, 9.3, 14.768], [-3.473, 8.259, 14.766], [3.489, 6.196, 14.918], [-5.525, 9.703, 16.187], [-4.127, 5.806, 16.181], [-2.72, 10.686, 16.214], [-0.001, 2.792, 16.305], [1.368, 7.752, 16.348], [-1.344, 6.682, 16.326], [0.745, 5.262, 17.665], [-3.452, 8.221, 17.688], [-2.074, 4.28, 17.72], [3.478, 6.288, 17.752], [-6.199, 7.255, 17.63], [-0.691, 9.196, 17.685], [0.007, 2.83, 19.154], [-4.141, 5.757, 19.073], [1.37, 7.72, 19.205], [-5.503, 9.727, 19.13], [-2.745, 10.708, 19.028], [-1.374, 6.756, 19.193], [3.408, 6.27, 20.607], [-0.645, 9.214, 20.64], [0.66, 5.27, 20.605], [-6.23, 7.284, 20.5], [-3.399, 8.251, 20.609], [-2.096, 4.28, 20.576]]}}, {"contact_face": "(100)", "contact_strains_percent": [6.8, 1.5], "area_angstrom2": 73.8, "formula": "As39Au52Ga20In21", "electron_barrier_eV": 0.28, "hole_barrier_eV": 0.24, "interface_energy_J_per_m2": 0.51, "rough_electron_barriers_at_the_semiconductors_upper_and_lower_faces_from_the_field_in_its_middle_eV": [0.34, 0.22], "k_mesh": [4, 2, 1], "largest_force_eV_per_angstrom": 0.042, "relaxation_settled": true, "thickest_mixed_layer_angstrom": 1.9, "contact_atoms": 52, "contact_atoms_over_3.6_angstrom_from_the_semiconductors": 27, "structure_from_the_learned_potential": {"lattice_angstrom": [[0.0, 5.92, 0.0], [-12.462, 0.0, 0.0], [3.454, 1.512, 40.485]], "species": ["Au", "Au", "Au", "Au", "Au", "Au", "Au", "Au", "Ga", "Ga", "Au", "Au", "Au", "Au", "Au", "Au", "Au", "Au", "In", "In", "As", "As", "In", "As", "As", "Ga", "Ga", "As", "As", "Ga", "As", "As", "As", "In", "In", "In", "Ga", "Ga", "Ga", "As", "As", "As", "As", "In", "As", "In", "As", "In", "Ga", "As", "Ga", "As", "Ga", "As", "As", "In", "As", "In", "As", "In", "Ga", "As", "Ga", "As", "Ga", "As", "As", "In", "As", "In", "As", "In", "Ga", "As", "Ga", "As", "Ga", "As", "As", "As", "As", "In", "In", "In", "Ga", "Ga", "Ga", "As", "As", "As", "As", "As", "As", "In", "In", "In", "Au", "Au", "Au", "Au", "Au", "Au", "Au", "Au", "Au", "Au", "Au", "Au", "Au", "Au", "Au", "Au", "Au", "Au", "Au", "Au", "Au", "Au", "Au", "Au", "Au", "Au", "Au", "Au", "Au", "Au", "Au", "Au", "Au", "Au", "Au", "Au"], "cartesian_positions_angstrom": [[-3.073, 3.586, -18.221], [-0.021, 3.606, -18.187], [-3.021, 0.637, -18.134], [-5.96, 3.577, -18.068], [-12.418, 0.646, -18.088], [-5.926, 0.529, -18.056], [-8.964, 0.609, -17.973], [-8.873, 3.514, -17.954], [-10.693, 4.941, -16.758], [-1.781, 4.962, -16.377], [-10.891, 2.398, -16.261], [-1.588, 2.309, -16.126], [-7.23, 1.995, -16.02], [-4.423, 2.289, -15.99], [-7.171, 4.993, -15.919], [-4.271, 5.422, -15.823], [-12.39, 0.249, -15.161], [-9.42, 0.517, -14.963], [-6.187, 2.901, -13.678], [-10.37, 2.863, -13.579], [-8.343, 4.586, -13.504], [-4.125, 4.511, -13.49], [-2.052, 2.874, -13.537], [-12.437, 4.501, -13.318], [-6.239, 1.366, -11.524], [-4.168, 5.913, -11.44], [-8.289, 5.91, -11.392], [-2.062, 1.31, -11.451], [-10.371, 1.35, -11.423], [-12.433, 5.892, -11.309], [-4.161, 4.562, -9.358], [-8.291, 4.552, -9.328], [-12.461, 4.538, -9.268], [-6.224, 2.946, -9.405], [-2.089, 2.956, -9.386], [-10.373, 2.963, -9.352], [-4.156, 5.919, -7.275], [-8.295, 5.924, -7.266], [-12.465, 5.936, -7.244], [-6.224, 1.376, -7.291], [-2.084, 1.374, -7.284], [-10.375, 1.364, -7.271], [-8.308, 4.557, -5.193], [-10.385, 2.96, -5.193], [-4.154, 4.557, -5.193], [-6.231, 2.96, -5.193], [-12.462, 4.557, -5.193], [-2.077, 2.96, -5.193], [-8.308, 0.0, -3.116], [-10.385, 1.363, -3.116], [-4.154, 0.0, -3.116], [-6.231, 1.363, -3.116], [-12.462, 0.0, -3.116], [-2.077, 1.363, -3.116], [-8.308, 4.557, -1.038], [-10.385, 2.96, -1.038], [-4.154, 4.557, -1.038], [-6.231, 2.96, -1.038], [-12.462, 4.557, -1.038], [-2.077, 2.96, -1.038], [-8.308, 0.0, 1.038], [-10.385, 1.363, 1.038], [-4.154, 0.0, 1.038], [-6.231, 1.363, 1.038], [-12.462, 0.0, 1.038], [-2.077, 1.363, 1.038], [-8.308, 4.557, 3.116], [-10.385, 2.96, 3.116], [-4.154, 4.557, 3.116], [-6.231, 2.96, 3.116], [-12.462, 4.557, 3.116], [-2.077, 2.96, 3.116], [-8.308, 0.0, 5.193], [-10.385, 1.363, 5.193], [-4.154, 0.0, 5.193], [-6.231, 1.363, 5.193], [-12.462, 0.0, 5.193], [-2.077, 1.363, 5.193], [-4.154, 4.538, 7.205], [-12.463, 4.527, 7.236], [-8.317, 4.522, 7.226], [-2.087, 2.945, 7.294], [-6.225, 2.948, 7.29], [-10.393, 2.923, 7.365], [-4.154, 5.886, 9.243], [-0.024, 5.884, 9.275], [-8.297, 5.886, 9.254], [-2.091, 1.355, 9.374], [-6.223, 1.348, 9.362], [-10.391, 1.288, 9.503], [-4.153, 4.516, 11.306], [-8.176, 4.608, 11.37], [-0.165, 4.65, 11.423], [-2.129, 2.806, 11.619], [-6.181, 2.816, 11.594], [-10.373, 1.582, 12.203], [-10.39, 4.408, 12.482], [-0.989, 0.596, 12.873], [-7.338, 0.576, 12.779], [-4.186, 0.502, 12.876], [-5.809, 2.207, 14.402], [-2.602, 2.218, 14.416], [-8.872, 2.161, 14.541], [-11.803, 2.162, 14.563], [-11.873, 5.079, 14.719], [-8.821, 5.062, 14.691], [-2.581, 5.027, 14.68], [-5.823, 5.016, 14.66], [-7.271, 3.545, 16.567], [-4.22, 3.531, 16.431], [-1.044, 3.544, 16.469], [-10.318, 3.589, 16.613], [-7.288, 0.649, 16.58], [-4.235, 0.662, 16.454], [-1.03, 0.661, 16.486], [-10.303, 0.64, 16.659], [-5.703, 2.096, 18.51], [-2.663, 2.095, 18.378], [-11.988, 2.123, 18.433], [-8.738, 2.125, 18.591], [-5.698, 5.053, 18.51], [-2.677, 5.059, 18.364], [-11.994, 5.062, 18.439], [-8.728, 5.061, 18.611], [-4.119, 0.615, 20.436], [-1.112, 0.63, 20.318], [-10.449, 0.659, 20.353], [-7.167, 0.638, 20.578], [-4.098, 3.558, 20.437], [-1.141, 3.584, 20.344], [-10.461, 3.58, 20.376], [-7.161, 3.593, 20.575]]}, "structure_relaxed_in_r2scan": {"lattice_angstrom": [[0.0, 5.92, 0.0], [-12.462, 0.0, 0.0], [3.419, 1.53, 40.364]], "species": ["Au", "Au", "Au", "Au", "Au", "Au", "Au", "Au", "Ga", "Ga", "Au", "Au", "Au", "Au", "Au", "Au", "Au", "Au", "In", "In", "As", "As", "In", "As", "As", "Ga", "Ga", "As", "As", "Ga", "As", "As", "As", "In", "In", "In", "Ga", "Ga", "Ga", "As", "As", "As", "As", "In", "As", "In", "As", "In", "Ga", "As", "Ga", "As", "Ga", "As", "As", "In", "As", "In", "As", "In", "Ga", "As", "Ga", "As", "Ga", "As", "As", "In", "As", "In", "As", "In", "Ga", "As", "Ga", "As", "Ga", "As", "As", "As", "As", "In", "In", "In", "Ga", "Ga", "Ga", "As", "As", "As", "As", "As", "As", "In", "In", "In", "Au", "Au", "Au", "Au", "Au", "Au", "Au", "Au", "Au", "Au", "Au", "Au", "Au", "Au", "Au", "Au", "Au", "Au", "Au", "Au", "Au", "Au", "Au", "Au", "Au", "Au", "Au", "Au", "Au", "Au", "Au", "Au", "Au", "Au", "Au", "Au"], "cartesian_positions_angstrom": [[-3.077, 3.572, -18.2], [-0.028, 3.594, -18.191], [-3.034, 0.604, -18.127], [-5.934, 3.545, -18.038], [-12.429, 0.613, -18.11], [-5.908, 0.515, -18.02], [-8.895, 0.571, -17.953], [-8.852, 3.498, -17.933], [-10.689, 4.953, -16.806], [-1.777, 4.957, -16.338], [-10.87, 2.367, -16.301], [-1.618, 2.25, -16.149], [-7.22, 1.979, -16.006], [-4.43, 2.309, -15.934], [-7.168, 4.954, -15.914], [-4.293, 5.423, -15.808], [-12.358, 0.276, -15.15], [-9.406, 0.522, -14.937], [-6.197, 2.945, -13.673], [-10.378, 2.847, -13.602], [-8.364, 4.58, -13.478], [-4.12, 4.538, -13.465], [-2.075, 2.861, -13.565], [-12.45, 4.495, -13.327], [-6.247, 1.38, -11.519], [-4.175, 5.936, -11.426], [-8.303, 5.922, -11.396], [-2.069, 1.32, -11.444], [-10.387, 1.357, -11.406], [-12.441, 5.89, -11.325], [-4.165, 4.565, -9.357], [-8.296, 4.559, -9.329], [-12.464, 4.542, -9.273], [-6.23, 2.956, -9.405], [-2.089, 2.965, -9.39], [-10.375, 2.972, -9.348], [-4.157, 5.921, -7.27], [-8.297, 5.926, -7.261], [-12.468, 5.938, -7.241], [-6.226, 1.376, -7.297], [-2.086, 1.375, -7.289], [-10.378, 1.364, -7.272], [-8.308, 4.557, -5.193], [-10.385, 2.96, -5.193], [-4.154, 4.557, -5.193], [-6.231, 2.96, -5.193], [-12.462, 4.557, -5.193], [-2.077, 2.96, -5.193], [-8.308, 0.0, -3.116], [-10.385, 1.363, -3.116], [-4.154, 0.0, -3.116], [-6.231, 1.363, -3.116], [-12.462, 0.0, -3.116], [-2.077, 1.363, -3.116], [-8.308, 4.557, -1.038], [-10.385, 2.96, -1.038], [-4.154, 4.557, -1.038], [-6.231, 2.96, -1.038], [-12.462, 4.557, -1.038], [-2.077, 2.96, -1.038], [-8.308, 0.0, 1.038], [-10.385, 1.363, 1.038], [-4.154, 0.0, 1.038], [-6.231, 1.363, 1.038], [-12.462, 0.0, 1.038], [-2.077, 1.363, 1.038], [-8.308, 4.557, 3.116], [-10.385, 2.96, 3.116], [-4.154, 4.557, 3.116], [-6.231, 2.96, 3.116], [-12.462, 4.557, 3.116], [-2.077, 2.96, 3.116], [-8.308, 0.0, 5.193], [-10.385, 1.363, 5.193], [-4.154, 0.0, 5.193], [-6.231, 1.363, 5.193], [-12.462, 0.0, 5.193], [-2.077, 1.363, 5.193], [-4.148, 4.548, 7.214], [-12.467, 4.537, 7.249], [-8.307, 4.529, 7.232], [-2.084, 2.946, 7.298], [-6.217, 2.953, 7.29], [-10.389, 2.937, 7.354], [-4.153, 5.913, 9.258], [-0.013, 5.9, 9.311], [-8.299, 5.906, 9.276], [-2.086, 1.378, 9.395], [-6.221, 1.376, 9.37], [-10.388, 1.317, 9.496], [-4.141, 4.497, 11.27], [-8.147, 4.592, 11.357], [-0.155, 4.646, 11.442], [-2.108, 2.83, 11.677], [-6.152, 2.819, 11.656], [-10.305, 1.577, 12.214], [-10.365, 4.406, 12.486], [-0.936, 0.594, 12.9], [-7.409, 0.576, 12.781], [-4.219, 0.498, 12.844], [-5.824, 2.164, 14.428], [-2.624, 2.167, 14.431], [-8.862, 2.17, 14.599], [-11.774, 2.17, 14.601], [-11.831, 5.066, 14.775], [-8.814, 5.054, 14.74], [-2.599, 4.975, 14.605], [-5.838, 4.979, 14.62], [-7.25, 3.543, 16.588], [-4.23, 3.532, 16.422], [-1.073, 3.545, 16.448], [-10.293, 3.589, 16.668], [-7.258, 0.646, 16.582], [-4.243, 0.632, 16.4], [-1.075, 0.65, 16.43], [-10.28, 0.639, 16.677], [-5.682, 2.09, 18.499], [-2.692, 2.081, 18.344], [-12.027, 2.114, 18.372], [-8.705, 2.122, 18.599], [-5.682, 5.049, 18.48], [-2.686, 5.055, 18.306], [-12.038, 5.062, 18.381], [-8.706, 5.06, 18.614], [-4.115, 0.603, 20.376], [-1.143, 0.63, 20.248], [-10.499, 0.658, 20.254], [-7.14, 0.639, 20.516], [-4.085, 3.561, 20.38], [-1.165, 3.573, 20.277], [-10.508, 3.576, 20.283], [-7.136, 3.596, 20.544]]}}, {"contact_face": "(100)", "contact_strains_percent": [0.7, -4.3], "area_angstrom2": 98.4, "formula": "As52Au82Ga24In30", "electron_barrier_eV": 0.09, "hole_barrier_eV": 0.42, "interface_energy_J_per_m2": 0.56, "k_mesh": [4, 2, 1], "largest_force_eV_per_angstrom": 0.101, "relaxation_settled": true, "thickest_mixed_layer_angstrom": 1.7, "contact_atoms": 82, "contact_atoms_over_3.6_angstrom_from_the_semiconductors": 54, "structure_from_the_learned_potential": {"lattice_angstrom": [[8.308, 0.0, 0.0], [0.0, 11.84, 0.0], [1.871, -2.386, 42.521]], "species": ["Au", "Au", "Au", "Au", "Au", "Au", "Au", "Au", "Au", "Au", "Au", "Au", "Au", "Au", "Au", "In", "Au", "Au", "Au", "Au", "In", "Au", "Au", "Au", "In", "In", "As", "In", "As", "As", "In", "As", "Ga", "As", "As", "Ga", "As", "Ga", "Ga", "As", "As", "As", "As", "As", "In", "In", "In", "In", "Ga", "Ga", "Ga", "Ga", "As", "As", "As", "As", "As", "In", "As", "In", "As", "In", "As", "In", "Ga", "As", "Ga", "As", "Ga", "As", "Ga", "As", "As", "In", "As", "In", "As", "In", "As", "In", "Ga", "As", "Ga", "As", "Ga", "As", "Ga", "As", "As", "In", "As", "In", "As", "In", "As", "In", "Ga", "As", "Ga", "As", "Ga", "As", "Ga", "As", "As", "As", "As", "As", "In", "In", "In", "In", "Ga", "Ga", "Ga", "Ga", "As", "As", "As", "As", "As", "As", "As", "As", "In", "In", "In", "In", "Au", "Au", "Au", "Au", "Au", "Au", "Au", "Au", "Au", "Au", "Au", "Au", "Au", "Au", "Au", "Au", "Au", "Au", "Au", "Au", "Au", "Au", "Au", "Au", "Au", "Au", "Au", "Au", "Au", "Au", "Au", "Au", "Au", "Au", "Au", "Au", "Au", "Au", "Au", "Au", "Au", "Au", "Au", "Au", "Au", "Au", "Au", "Au", "Au", "Au", "Au", "Au", "Au", "Au", "Au", "Au", "Au", "Au", "Au", "Au"], "cartesian_positions_angstrom": [[5.411, 6.119, -18.156], [7.465, 0.21, -18.123], [3.3, 0.213, -18.105], [7.534, 8.152, -18.119], [3.38, 8.17, -18.081], [5.318, 2.164, -18.053], [1.236, 6.117, -18.037], [3.229, 4.176, -18.024], [1.269, 10.144, -18.011], [5.417, 10.152, -17.981], [1.155, 2.188, -17.944], [7.48, 4.194, -17.944], [3.18, 2.1, -16.017], [1.237, 8.155, -16.023], [7.336, 2.062, -16.016], [3.454, 6.229, -15.955], [5.599, 7.999, -15.994], [5.304, 4.13, -15.955], [7.449, 10.256, -15.956], [3.269, 10.222, -15.934], [7.518, 5.976, -15.735], [5.28, 0.304, -15.376], [1.136, 0.39, -15.332], [1.48, 6.181, -14.111], [1.824, 2.702, -13.727], [5.951, 2.568, -13.704], [3.918, 4.5, -13.601], [6.365, 8.911, -13.568], [4.337, 10.588, -13.488], [0.163, 10.636, -13.486], [2.171, 8.956, -13.496], [8.076, 4.387, -13.354], [4.248, 5.875, -11.491], [6.314, 7.268, -11.511], [2.028, 1.39, -11.443], [0.028, 5.852, -11.359], [2.154, 7.238, -11.444], [4.075, 11.862, -11.36], [8.266, 11.883, -11.351], [6.166, 1.361, -11.395], [4.184, 4.582, -9.367], [4.145, 10.459, -9.334], [8.282, 10.463, -9.336], [0.033, 4.554, -9.278], [6.217, 8.853, -9.395], [2.113, 2.976, -9.361], [2.064, 8.884, -9.352], [6.246, 2.994, -9.341], [4.162, 5.924, -7.267], [4.158, 11.842, -7.258], [0.004, 11.843, -7.261], [0.001, 5.936, -7.238], [2.087, 1.367, -7.284], [6.231, 7.294, -7.285], [6.236, 1.365, -7.282], [2.082, 7.285, -7.277], [0.0, 10.478, -5.193], [6.231, 8.88, -5.193], [0.0, 4.557, -5.193], [6.231, 2.96, -5.193], [4.154, 10.478, -5.193], [2.077, 8.88, -5.193], [4.154, 4.557, -5.193], [2.077, 2.96, -5.193], [0.0, 0.0, -3.116], [6.231, 7.283, -3.116], [0.0, 5.92, -3.116], [6.231, 1.363, -3.116], [4.154, 0.0, -3.116], [2.077, 7.283, -3.116], [4.154, 5.92, -3.116], [2.077, 1.363, -3.116], [0.0, 10.478, -1.038], [6.231, 8.88, -1.038], [0.0, 4.557, -1.038], [6.231, 2.96, -1.038], [4.154, 10.478, -1.038], [2.077, 8.88, -1.038], [4.154, 4.557, -1.038], [2.077, 2.96, -1.038], [0.0, 0.0, 1.038], [6.231, 7.283, 1.038], [0.0, 5.92, 1.038], [6.231, 1.363, 1.038], [4.154, 0.0, 1.038], [2.077, 7.283, 1.038], [4.154, 5.92, 1.038], [2.077, 1.363, 1.038], [0.0, 10.478, 3.116], [6.231, 8.88, 3.116], [0.0, 4.557, 3.116], [6.231, 2.96, 3.116], [4.154, 10.478, 3.116], [2.077, 8.88, 3.116], [4.154, 4.557, 3.116], [2.077, 2.96, 3.116], [0.0, 0.0, 5.193], [6.231, 7.283, 5.193], [0.0, 5.92, 5.193], [6.231, 1.363, 5.193], [4.154, 0.0, 5.193], [2.077, 7.283, 5.193], [4.154, 5.92, 5.193], [2.077, 1.363, 5.193], [4.17, 4.547, 7.264], [8.285, 10.469, 7.266], [4.131, 10.469, 7.266], [0.016, 4.547, 7.264], [6.214, 8.88, 7.268], [2.06, 8.88, 7.268], [6.24, 2.957, 7.271], [2.086, 2.957, 7.271], [4.24, 5.907, 9.334], [0.086, 5.907, 9.334], [4.058, 11.827, 9.338], [8.212, 11.827, 9.338], [2.164, 7.252, 9.34], [6.318, 7.252, 9.34], [1.981, 1.331, 9.345], [6.135, 1.331, 9.345], [3.997, 4.602, 11.426], [8.151, 4.603, 11.426], [4.293, 10.518, 11.428], [0.139, 10.518, 11.428], [6.3, 8.822, 11.4], [1.988, 2.907, 11.401], [6.142, 2.907, 11.401], [2.146, 8.822, 11.4], [3.191, 5.855, 13.545], [7.345, 5.854, 13.546], [5.104, 11.776, 13.545], [0.949, 11.776, 13.545], [3.023, 1.795, 13.712], [5.273, 7.713, 13.713], [1.118, 7.713, 13.713], [7.177, 1.795, 13.711], [5.17, 3.801, 13.833], [1.016, 3.801, 13.833], [7.278, 9.722, 13.831], [3.124, 9.723, 13.83], [3.164, 7.685, 15.84], [0.986, 1.764, 15.843], [5.139, 1.764, 15.842], [7.318, 7.685, 15.842], [3.073, 11.68, 15.865], [5.23, 5.757, 15.866], [7.228, 11.679, 15.865], [1.076, 5.757, 15.866], [7.256, 3.794, 15.892], [3.102, 3.793, 15.892], [1.046, 9.717, 15.889], [5.2, 9.717, 15.889], [7.256, 1.792, 18.016], [3.102, 1.79, 18.02], [1.034, 3.755, 18.009], [7.281, 5.746, 18.022], [5.185, 3.755, 18.008], [3.127, 5.744, 18.019], [1.052, 7.713, 18.011], [7.276, 9.681, 18.005], [5.207, 7.713, 18.012], [3.121, 9.683, 18.003], [1.029, 11.669, 18.022], [5.181, 11.669, 18.021], [7.269, 3.76, 20.149], [3.112, 3.756, 20.164], [1.042, 5.731, 20.161], [7.274, 7.713, 20.16], [5.197, 5.732, 20.163], [3.122, 7.712, 20.148], [1.043, 9.694, 20.152], [7.27, 11.656, 20.162], [5.194, 9.689, 20.152], [3.114, 11.656, 20.18], [1.046, 1.784, 20.175], [5.182, 1.784, 20.169], [7.286, 5.744, 22.304], [3.135, 5.741, 22.297], [1.048, 7.718, 22.278], [7.265, 9.69, 22.296], [5.207, 7.711, 22.296], [3.113, 9.68, 22.303], [1.028, 11.673, 22.352], [7.263, 1.774, 22.282], [5.168, 11.66, 22.327], [3.098, 1.772, 22.362], [1.046, 3.75, 22.302], [5.179, 3.756, 22.29]]}, "structure_relaxed_in_r2scan": {"lattice_angstrom": [[8.308, 0.0, 0.0], [0.0, 11.84, 0.0], [1.897, -2.374, 42.566]], "species": ["Au", "Au", "Au", "Au", "Au", "Au", "Au", "Au", "Au", "Au", "Au", "Au", "Au", "Au", "Au", "In", "Au", "Au", "Au", "Au", "In", "Au", "Au", "Au", "In", "In", "As", "In", "As", "As", "In", "As", "Ga", "As", "As", "Ga", "As", "Ga", "Ga", "As", "As", "As", "As", "As", "In", "In", "In", "In", "Ga", "Ga", "Ga", "Ga", "As", "As", "As", "As", "As", "In", "As", "In", "As", "In", "As", "In", "Ga", "As", "Ga", "As", "Ga", "As", "Ga", "As", "As", "In", "As", "In", "As", "In", "As", "In", "Ga", "As", "Ga", "As", "Ga", "As", "Ga", "As", "As", "In", "As", "In", "As", "In", "As", "In", "Ga", "As", "Ga", "As", "Ga", "As", "Ga", "As", "As", "As", "As", "As", "In", "In", "In", "In", "Ga", "Ga", "Ga", "Ga", "As", "As", "As", "As", "As", "As", "As", "As", "In", "In", "In", "In", "Au", "Au", "Au", "Au", "Au", "Au", "Au", "Au", "Au", "Au", "Au", "Au", "Au", "Au", "Au", "Au", "Au", "Au", "Au", "Au", "Au", "Au", "Au", "Au", "Au", "Au", "Au", "Au", "Au", "Au", "Au", "Au", "Au", "Au", "Au", "Au", "Au", "Au", "Au", "Au", "Au", "Au", "Au", "Au", "Au", "Au", "Au", "Au", "Au", "Au", "Au", "Au", "Au", "Au", "Au", "Au", "Au", "Au", "Au", "Au"], "cartesian_positions_angstrom": [[5.362, 6.102, -18.256], [7.459, 0.197, -18.258], [3.286, 0.201, -18.275], [7.55, 8.191, -18.146], [3.429, 8.187, -18.165], [5.286, 2.103, -18.21], [1.208, 6.154, -18.089], [3.157, 4.162, -18.03], [1.279, 10.171, -18.081], [5.429, 10.171, -18.025], [1.138, 2.142, -18.004], [7.473, 4.121, -18.111], [3.191, 1.98, -16.099], [1.498, 8.259, -16.123], [7.282, 1.984, -16.11], [3.481, 6.154, -15.884], [5.559, 8.055, -16.087], [5.302, 4.014, -16.166], [7.49, 10.372, -15.998], [3.315, 10.481, -15.965], [7.366, 5.965, -16.026], [5.354, 0.372, -15.098], [1.129, 0.448, -15.174], [1.097, 6.291, -14.345], [2.017, 2.699, -13.721], [6.096, 2.802, -13.704], [4.001, 4.541, -13.556], [6.308, 8.8, -13.624], [4.277, 10.497, -13.45], [0.06, 10.577, -13.474], [2.094, 8.934, -13.52], [8.284, 4.346, -13.252], [4.202, 5.881, -11.452], [6.301, 7.233, -11.489], [2.058, 1.358, -11.434], [0.04, 5.828, -11.293], [2.116, 7.247, -11.445], [4.108, 11.843, -11.36], [8.256, 11.889, -11.365], [6.177, 1.396, -11.446], [4.162, 4.575, -9.336], [4.163, 10.454, -9.324], [8.287, 10.471, -9.338], [0.015, 4.53, -9.224], [6.231, 8.848, -9.405], [2.102, 2.958, -9.363], [2.07, 8.888, -9.373], [6.224, 2.973, -9.351], [4.154, 5.929, -7.262], [4.157, 11.834, -7.261], [-0.001, 11.84, -7.266], [-0.002, 5.942, -7.225], [2.084, 1.358, -7.278], [6.228, 7.294, -7.283], [6.229, 1.36, -7.278], [2.076, 7.295, -7.28], [0.0, 10.478, -5.193], [6.231, 8.88, -5.193], [0.0, 4.557, -5.193], [6.231, 2.96, -5.193], [4.154, 10.478, -5.193], [2.077, 8.88, -5.193], [4.154, 4.557, -5.193], [2.077, 2.96, -5.193], [0.0, 0.0, -3.116], [6.231, 7.283, -3.116], [0.0, 5.92, -3.116], [6.231, 1.363, -3.116], [4.154, 0.0, -3.116], [2.077, 7.283, -3.116], [4.154, 5.92, -3.116], [2.077, 1.363, -3.116], [0.0, 10.478, -1.038], [6.231, 8.88, -1.038], [0.0, 4.557, -1.038], [6.231, 2.96, -1.038], [4.154, 10.478, -1.038], [2.077, 8.88, -1.038], [4.154, 4.557, -1.038], [2.077, 2.96, -1.038], [0.0, 0.0, 1.038], [6.231, 7.283, 1.038], [0.0, 5.92, 1.038], [6.231, 1.363, 1.038], [4.154, 0.0, 1.038], [2.077, 7.283, 1.038], [4.154, 5.92, 1.038], [2.077, 1.363, 1.038], [0.0, 10.478, 3.116], [6.231, 8.88, 3.116], [0.0, 4.557, 3.116], [6.231, 2.96, 3.116], [4.154, 10.478, 3.116], [2.077, 8.88, 3.116], [4.154, 4.557, 3.116], [2.077, 2.96, 3.116], [0.0, 0.0, 5.193], [6.231, 7.283, 5.193], [0.0, 5.92, 5.193], [6.231, 1.363, 5.193], [4.154, 0.0, 5.193], [2.077, 7.283, 5.193], [4.154, 5.92, 5.193], [2.077, 1.363, 5.193], [4.173, 4.561, 7.264], [8.287, 10.475, 7.257], [4.133, 10.472, 7.259], [0.018, 4.556, 7.263], [6.217, 8.88, 7.28], [2.06, 8.88, 7.279], [6.242, 2.965, 7.276], [2.092, 2.967, 7.274], [4.233, 5.916, 9.34], [0.08, 5.91, 9.337], [4.069, 11.832, 9.327], [8.227, 11.836, 9.324], [2.154, 7.265, 9.356], [6.313, 7.265, 9.356], [1.995, 1.347, 9.34], [6.144, 1.345, 9.344], [4.022, 4.606, 11.43], [8.18, 4.593, 11.426], [4.278, 10.517, 11.409], [0.119, 10.534, 11.403], [6.3, 8.836, 11.436], [2.02, 2.9, 11.428], [6.167, 2.902, 11.43], [2.131, 8.846, 11.428], [3.21, 5.856, 13.551], [7.372, 5.864, 13.536], [5.077, 11.764, 13.53], [0.921, 11.764, 13.539], [3.001, 1.762, 13.73], [5.296, 7.69, 13.73], [1.136, 7.697, 13.726], [7.148, 1.762, 13.741], [5.179, 3.798, 13.871], [1.011, 3.786, 13.873], [7.284, 9.695, 13.896], [3.134, 9.691, 13.889], [3.158, 7.649, 15.855], [0.989, 1.746, 15.851], [5.141, 1.746, 15.848], [7.317, 7.649, 15.857], [3.078, 11.667, 15.898], [5.221, 5.738, 15.895], [7.233, 11.668, 15.901], [1.068, 5.736, 15.894], [7.255, 3.79, 15.896], [3.102, 3.79, 15.893], [1.044, 9.715, 15.897], [5.192, 9.717, 15.896], [7.259, 1.79, 18.02], [3.11, 1.789, 18.019], [1.038, 3.732, 18.005], [7.273, 5.743, 18.041], [5.19, 3.734, 18.008], [3.12, 5.735, 18.047], [1.045, 7.709, 18.012], [7.266, 9.653, 18.001], [5.197, 7.706, 18.009], [3.111, 9.662, 18.004], [1.027, 11.668, 18.031], [5.182, 11.668, 18.03], [7.268, 3.76, 20.13], [3.104, 3.748, 20.157], [1.05, 5.72, 20.137], [7.283, 7.703, 20.155], [5.198, 5.712, 20.134], [3.124, 7.712, 20.14], [1.041, 9.704, 20.13], [7.261, 11.653, 20.13], [5.188, 9.697, 20.121], [3.106, 11.659, 20.151], [1.041, 1.786, 20.173], [5.175, 1.785, 20.174], [7.293, 5.745, 22.287], [3.142, 5.75, 22.293], [1.052, 7.698, 22.239], [7.267, 9.667, 22.232], [5.205, 7.692, 22.228], [3.115, 9.68, 22.252], [1.039, 11.677, 22.293], [7.259, 1.783, 22.246], [5.162, 11.686, 22.291], [3.109, 1.789, 22.35], [1.044, 3.772, 22.281], [5.169, 3.757, 22.284]]}}], "notes_on_the_results": {"notes": ["at electron barriers under 0.17 eV the Fermi level is inside r²SCAN's own conduction band, whose electrons may hold the barrier up", "in 2 of its 4 cells the two crystals have mixed, so the interface isn't abrupt: the barrier there is that of the mixed layer found, and not of the contact's own crystal and face, and the interface energy includes the heat of that reaction, as far as this thin cell and short search let it go", "the search could add or remove atoms at the chemical potentials given, as if from a reservoir, and the interface energy includes what that gained; had the two crystals been their only source, with pure elements left over or the alloy's proportions shifted, the same cells would give 0.66 J/m², or less if those elements reacted in turn", "the calculated gap is 0.2 to 0.4 eV narrower than the measured one"]}, "run_times": ["structure search with the learned potential PET-MAD, 6 runs (83 to 188 atoms): 454 to 795 s each on 16 vCPUs (AMD EPYC, Intel Xeon).", "r²SCAN relaxation in our DFT code, 3 runs (83 to 132 atoms): 83 to 262 s each on 16 vCPUs (AMD EPYC).", "r²SCAN single point in our DFT code (83 atoms): 392 s on 16 vCPUs (AMD EPYC).", "r²SCAN single point in our DFT code, 2 runs (130 to 188 atoms): 177 to 209 s each on 60 vCPUs (AMD EPYC, Intel Xeon).", "r²SCAN single point in our DFT code (132 atoms): 234 s on 16 vCPUs (Intel Xeon).", "r²SCAN relaxation in our DFT code (188 atoms): 842 s on 60 vCPUs (AMD EPYC)."]}